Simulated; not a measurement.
{"formula": "Ni2MnGa", "space_group": "I4/mmm", "property": "phonon-limited electrical resistivity", "method": {"name": "Harmonic phonons and their coupling to each spin's electrons by linear response in PBEsol, without spin–orbit coupling, and then the Boltzmann equation with the spins held in the ground state's order, whose result our own script scales to the converged plasma energies", "program": "dft", "known_error": "It leaves out magnons and disorder of the spins, and in our tests it gave 0.24 to 0.79 times the measured resistivities of seven magnets that are ordered at 300 K, and Fe's current a polarisation of 21%, against 77% measured in a film (arXiv:2412.20531)."}, "notes": ["The mesh of phonons stands for a supercell 11 Å wide.", "The resistivity that is given without an axis is the inverse of the conductivity's mean over directions, any mean free path is a mean too, and each plasma energy a root mean square.", "Magnons and disorder of the spins are left out. They add to the resistivity and mix the two spins' currents, the more so the nearer the ordering temperature is, which isn't calculated here.", "A magnet's phonons are interpolated plainly, with no correction from the mesh for the Fermi surface, which can put λ a fifth or more off.", "These numbers are for spins that are held in order, which can itself make directions differ. If the real crystal orders only below 300 K, or not at all, then at 300 K its current isn't polarised, and any disordered moments may scatter more than the phonons do.", "It's in PBEsol since the DFT code's linear response in r²SCAN doesn't take magnets.", "The remaining notes are on the crystal's structure and ground state.", "r²SCAN can give a metal moments that are too large, or that the real one lacks, and can choose the wrong order."], "caution": "Some of these results are doubtful; see the notes after them.", "values": {"resistivity_300K_microohm_cm": 7.4, "resistivity_by_axis_300K_microohm_cm": {"a": 8.2, "c": 6.2}, "current_weighted_mean_free_path_300K_nm": 16, "currents_spin_polarisation_towards_the_majority_percent": 73, "largest_size_of_that_polarisation_along_any_direction_percent": 81, "carriers_by_spin": {"majority": {"plasma_energy_eV": 4.9, "states_at_fermi_level_per_eV_per_atom": 0.24, "electron_phonon_coupling_lambda": 0.17, "transport_electron_phonon_coupling": 0.19}, "minority": {"plasma_energy_eV": 1.7, "states_at_fermi_level_per_eV_per_atom": 0.16, "electron_phonon_coupling_lambda": 0.12, "transport_electron_phonon_coupling": 0.14}}}, "measured": ["Measured on Ni2MnGa (phase not stated): resistivity 80 μΩ cm (magnetic shape memory material, martensitic state).", "Measured on Ni2MnGa (phase not stated): resistivity 70 μΩ cm (single crystal, commercial magnetic shape memory alloy, nominal composition)."], "structure": {"cell": {"a": 3.88, "c": 6.371}, "sites": [["Ni", "4d", 0, 0.5, 0.25], ["Mn", "2a", 0, 0, 0], ["Ga", "2b", 0, 0, 0.5]], "relaxed_in": "r²SCAN", "starting_structure": "a calculated one from the Materials Project"}, "ground_state": {"method": "r²SCAN", "program": "dft", "energy_above_hull_meV_per_atom": 0, "magnetic_order": "ferromagnetic"}, "notes_on_the_results": {"notes": ["The values aren't for the structure given, but for the one to which it relaxes again in PBEsol, where its volume is 3.3% smaller and its cell's proportions change by 9%. The moments within its atoms' spheres are 17% below the ground state's, and its net moment is 4.02 μB per formula unit, against the ground state's 4.73.", "The current is shared between the spins by Ziman's formula, as if only phonons scattered, and no collision flipped a spin. Its polarisation is then +73% in the mean over directions, and runs from +61% to +81% with the direction.", "Any mean free path isn't scaled to the converged plasma energies, and its convergence wasn't checked. With an eighth of the points on the mesh for the Fermi surface, the resistivity differs by up to 2%. For any spin that carries much of the current, the full mesh's density of states is within 3% of the converged one. The phonons' own mesh wasn't refined. The phonons were calculated directly at none of the wavevectors that would double the primitive cell, so an instability there could be missed."]}, "run_times": {"this_property": ["PBEsol single point (4 atoms, 200 k-points, spin-polarised): 6 s on 4 vCPUs (AMD EPYC).", "PBEsol relaxation (4 atoms, 800 k-points, spin-polarised, 6 steps): 13 s on 4 vCPUs (AMD EPYC).", "PBEsol relaxation (4 atoms, 4,500 k-points, spin-polarised, 5 steps): 14 s on 16 vCPUs (AMD EPYC).", "PBEsol DFPT electron–phonon coupling with its ground state and Boltzmann resistivity (4 atoms, 9×9×9 k-mesh, 3×3×3 q-mesh, 22×22×22 fine k- and q-mesh, spin-polarised): 18 min on 60 vCPUs (Intel Xeon).", "Together these used 18 vCPU-hours."]}}